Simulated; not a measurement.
{"formula": "CoNiAs", "space_group": "Pnma", "property": "plasma frequency and Fermi velocity", "method": {"name": "r²SCAN", "program": "The DFT code and BoltzTraP2 26.3.1", "known_error": "In our tests on 28 metals, its plasma frequencies missed the measured ones by 13% in the median and were mostly too high, most of all in the magnets Fe and FeSn, at 1.7 and 2.6 times the measured."}, "notes": ["BoltzTraP2 interpolated the bands from 600 irreducible k-points. The sums over the Fermi surface are at 300 K, without spin–orbit coupling. The plasma frequency is Drude's, unscreened. All electrons are taken to have one mean free path λ, which isn't calculated. Correlations that make electrons heavier are left out.", "The remaining notes are on the crystal's structure and ground state.", "r²SCAN puts the magnetic metals Cr, Fe and Co too low in energy beside many of their compounds, so one that has been made can seem unstable, most of all where that element is among its competing phases."], "caution": "The crystal's structure or ground state is in some doubt; see the notes after the results.", "values": {"plasma_frequency_eV": 1.68, "rms_fermi_velocity_1e5_m_per_s": 2.08, "resistivity_times_mean_free_path_1e-16_ohm_m2": 40.2, "lowest_plasma_frequency_eV": 1.51, "highest_plasma_frequency_eV": 1.82, "resistivity_times_mean_free_path_along_best_axis_1e-16_ohm_m2": 32.4, "resistivity_times_mean_free_path_along_worst_axis_1e-16_ohm_m2": 47.8}, "structure": {"cell": {"a": 6.065, "b": 3.495, "c": 6.784}, "sites": [["Co", "4c", 0.1361, 0.25, 0.067], ["Ni", "4c", 0.036, 0.25, 0.6601], ["As", "4c", 0.2592, 0.25, 0.3738]], "relaxed_in": "r²SCAN", "starting_structure": "a guess, made by putting other elements into another crystal's structure, and relaxing or resizing it with learned potentials"}, "ground_state": {"method": "r²SCAN", "program": "dft", "energy_above_hull_meV_per_atom": 86, "magnetic_order": "none"}, "notes_on_the_results": {"notes": ["The plasma frequency is 1.82 eV along b, 1.69 along a and 1.51 along c, with a root mean square of 1.68. On their own k-mesh, these sums have 0.30 states per eV and atom at the Fermi level.", "The resistivity times λ is 32.4 × 10⁻¹⁶ Ω m² along b, 43.9 along a and 47.8 along c, with a harmonic mean of 40.2.", "The remaining notes are on the crystal's structure and ground state.", "Another structure of this formula, one from OQMD in space group P4/nmm, lies 14 meV per atom below the crystal."]}, "run_times": {"this_property": ["r²SCAN single point with band energies, 5 runs (12 atoms, 320 k-points): from 16 s (bands at 99 k-points) to 48 s (bands at 320 k-points) on 16 vCPUs (Intel Xeon), summing to 2.5 min.", "BoltzTraP2, band interpolation and Boltzmann transport, 3 runs (12 atoms, 6 bands): from 3 s (99 irreducible k-points) to 4 s (600 irreducible k-points) on 4 vCPUs (AMD EPYC), summing to 10 s.", "Together these used 41 vCPU-minutes."]}}